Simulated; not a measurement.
{"formula": "C14H10O5", "space_group": "C2/c", "property": "spin–orbit splittings at the band edges", "method": {"name": "r²SCAN with spin–orbit coupling", "program": "dft", "known_error": "In our tests on 11 semiconductors with no atom heavier than tellurium, r²SCAN's split-off energies were typically 5% under the measured ones (in Carrier and Wei, arXiv:cond-mat/0403409), while its gaps are usually too narrow, and its spin splittings have had only one test against measurement (Sakano et al., arXiv:1205.3005)."}, "notes": ["The bands, and so the gap, were made self-consistent with spin–orbit coupling, with no atom moved.", "The crystal has an inversion, which with time reversal keeps every level twofold, so no band's spins are split.", "Coordinates of k are in the reciprocal axes of the conventional cell.", "The remaining notes are on the crystal's structure and ground state.", "In a crystal of molecules, the gap in r²SCAN+rVV10 was typically 35 to 45% narrower than by G₀W₀ in our tests."], "values": {"r²SCAN_gap_without_the_coupling_eV": 3.14, "r²SCAN_gap_with_the_coupling_eV": 3.14, "valence_top_at": "zone-boundary point k = (1, 0, 0)", "conduction_bottom_at": "zone-boundary point k = (0.5, 0.5, 0)", "valence_spin_splitting_meV": 0, "valence_spin_splitting_coefficient_α_eV_Å": 0, "conduction_spin_splitting_meV": 0, "conduction_spin_splitting_coefficient_α_eV_Å": 0}, "structure": {"cell": {"a": 13.093, "b": 6.597, "c": 13.33, "beta": 104.22}, "sites": [["C", "8f", 0.0536, 0.2417, 0.0695], ["C", "8f", 0.067, 0.4752, 0.704], ["C", "8f", 0.0962, 0.4342, 0.1195], ["C", "8f", 0.1122, 0.2917, 0.7442], ["C", "8f", 0.1724, 0.4687, 0.5789], ["C", "8f", 0.184, 0.1958, 0.6995], ["C", "8f", 0.2159, 0.2853, 0.6176], ["H", "8f", 0.0451, 0.0275, 0.4391], ["H", "8f", 0.091, 0.2255, 0.8106], ["H", "8f", 0.1967, 0.456, 0.0163], ["H", "8f", 0.2164, 0.0512, 0.73], ["H", "8f", 0.2244, 0.2862, 0.4137], ["O", "4e", 0, 0.4232, 0.25], ["O", "8f", 0.0212, 0.1545, 0.3968], ["O", "8f", 0.0882, 0.8296, 0.4984]], "relaxed_in": "r²SCAN+rVV10", "starting_structure": "a measured one from the Crystallography Open Database"}, "ground_state": {"method": "r²SCAN+rVV10", "program": "dft", "energy_above_hull_meV_per_atom": 220, "magnetic_order": "none"}, "notes_on_the_results": {"notes": ["Without the coupling, neither edge is a threefold level that lies clear of the other bands, so no split-off energy is given.", "The remaining notes are on the crystal's structure and ground state.", "Its volume ends 8% smaller than in the measured structure from which it began. The calculation leaves out thermal and zero-point expansion."]}, "run_times": {"this_property": ["r²SCAN single point, 2 runs (58 atoms): 5 s (24 k-points) and 7 s (72 k-points) on 16 vCPUs (AMD EPYC).", "r²SCAN single point with band energies, 3 runs (58 atoms, 24 k-points): from 9 s (bands at 15 k-points) to 11 s (bands at 64 k-points) on 16 vCPUs (AMD EPYC), summing to 30 s.", "r²SCAN+SOC single point with band energies (58 atoms, 24 k-points, with a search for the band edges over many further k-points): 14 s on 16 vCPUs (AMD EPYC).", "Together these used 15 vCPU-minutes."]}}